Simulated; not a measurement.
{"formula": "Sr4AuBi2Sb2", "space_group": "C2/m", "property": "plasma frequency and Fermi velocity", "method": {"name": "r²SCAN+rVV10", "program": "The DFT code and BoltzTraP2 26.3.1", "known_error": "In our tests on 28 metals, its plasma frequencies missed the measured ones by 13% in the median and were mostly too high, most of all in the magnets Fe and FeSn, at 1.7 and 2.6 times the measured."}, "notes": ["BoltzTraP2 interpolated the bands from 518 irreducible k-points. The sums over the Fermi surface are at 300 K, without spin–orbit coupling. The plasma frequency is Drude's, unscreened. All electrons are taken to have one mean free path λ, which isn't calculated. Correlations that make electrons heavier are left out."], "caution": "Some of these results are doubtful; see the notes after them.", "structure": {"cell": {"a": 13.44, "b": 8.919, "c": 5.235, "beta": 92.76}, "sites": [["Sr", "8j", 0.1328, 0.2441, 0.7429], ["Au", "2a", 0, 0, 0], ["Bi", "4i", 0.437, 0, 0.746], ["Sb", "4i", 0.1766, 0, 0.256]], "relaxed_in": "r²SCAN+rVV10", "starting_structure": "a calculated one from the Alexandria database"}, "values": {"plasma_frequency_eV": 1.86, "rms_fermi_velocity_1e5_m_per_s": 7.27, "resistivity_times_mean_free_path_1e-16_ohm_m2": 107, "lowest_plasma_frequency_eV": 0.32, "highest_plasma_frequency_eV": 3.11, "resistivity_times_mean_free_path_along_best_axis_1e-16_ohm_m2": 39.2, "resistivity_times_mean_free_path_along_worst_axis_1e-16_ohm_m2": null}, "ground_state": {"method": "r²SCAN+rVV10", "program": "dft", "energy_above_hull_meV_per_atom": 114, "magnetic_order": "none"}, "notes_on_the_results": {"notes": ["The plasma frequency is 3.11 eV along c, 0.78 along a and 0.32 along b, with a root mean square of 1.86. On their own k-mesh, these sums have 0.087 states per eV and atom at the Fermi level.", "The resistivity times λ is 39.2 × 10⁻¹⁶ Ω m² along c, 544 normal to the bc plane and 1500 along b, with a harmonic mean of 107. A product of over 999 isn't given as a value, since it is only rough, and the k-mesh's noise can make it far too low.", "Its free electrons move almost only along one direction. Such a metal often opens a gap by a Peierls distortion, which needs a larger cell or less symmetry than the relaxation allows.", "The remaining notes are on the crystal's structure and ground state.", "Spin–orbit coupling takes the ground state's density of states at the Fermi level from 0.09 to 0.11 per eV per atom."]}, "run_times": {"this_property": ["r²SCAN+rVV10 single point with band energies, 5 runs (9 atoms, 150 k-points): from 9 s (bands at 76 k-points) to 32 s (bands at 320 k-points) on 16 vCPUs (AMD EPYC), summing to 86 s.", "BoltzTraP2, band interpolation and Boltzmann transport, 3 runs (9 atoms, 3 bands): from 2 s (76 irreducible k-points) to 2 s (518 irreducible k-points) on 4 vCPUs (AMD EPYC), summing to 6 s.", "Together these used 23 vCPU-minutes."]}}